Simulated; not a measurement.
{"formula": "SbP5", "space_group": "P2_1/m", "property": "optical response and colour of a metal", "method": {"name": "r²SCAN", "program": "dft", "known_error": "In our tests on 21 metals, its reflectance near 633 nm missed the measured one by 4 percentage points in the median, but by 19 to 28 in copper, TiN and AuAl₂, and in an earlier test by 38 in VN."}, "notes": ["The spectrum is that of independent particles, without local fields or spin–orbit coupling. The free electrons' damping isn't calculated, but taken as 0.1 eV. The transitions between bands are smeared by 0.1 eV, and their lifetimes, which would smooth peaks and dips, are left out.", "A reflectance is a flat surface's at normal incidence, and the colour is that of its mirror reflection in daylight. They and ε are means over polarisations. The film is free-standing and has that mean ε, and the sunlight is AM1.5G. The sphere is far smaller than the wavelength, and a value for a range is a mean over photon energy."], "structure": {"cell": {"a": 4.856, "b": 9.534, "c": 5.757, "beta": 103.82}, "sites": [["Sb", "2e", -0.0358, 0.25, 0.4714], ["P", "2e", 0.2993, 0.25, 0.907], ["P", "4f", 0.2886, 0.515, 0.3835], ["P", "4f", 0.3707, 0.587, 0.0443]], "relaxed_in": "r²SCAN", "starting_structure": "a calculated one from the Open Quantum Materials Database"}, "values": {"unscreened_plasma_energy_of_free_electrons_eV": null, "polarisation_of_plasmon_and_onset": "none, as they are those of the mean ε", "lowest_plasmon_eV": null, "interband_onset_eV": null, "reflectance_percent": {"450 nm": 48, "550 nm": 49, "633 nm": 50, "650 nm": 49}, "permittivity_at_633_nm": {"ε1": 19, "ε2": 20}, "interband_ε2": {"0.5 eV": 1.9, "0.75 eV": 3.4, "1 eV": 4.4, "1.25 eV": 8.1, "1.5 eV": 14, "2 eV": 21, "3 eV": 20, "5 eV": 12}, "colour_CIELAB": {"L*": 76, "a*": 0, "b*": 1, "C*": 1}, "sunlight_absorbed_by_an_opaque_piece_percent": 54, "daylight_through_a_10_nm_film_percent": 21, "width_of_hyperbolic_range_eV": 0.0, "absorption_of_a_small_sphere_in_water_um2_per_um3": {"400 to 700 nm": 8.3, "700 to 1350 nm": 1.6}, "mean_interband_ε2_from_800_to_2500_nm": 6.4}, "ground_state": {"method": "r²SCAN", "program": "dft", "energy_above_hull_meV_per_atom": 110, "magnetic_order": "none"}, "notes_on_the_results": {"notes": ["In this method it is a semimetal, whose few free carriers depend on how the Fermi level is smeared. Their plasma energy comes out about 1.3 eV (1.4 along b, 1.4 perpendicular to the bc plane and 1.1 along c), which is too rough to count as a value, and the plasmon gets none either.", "Up to 8 eV, the mean ε₂ of the transitions between bands has a local peak of 21 at 2.1 eV. It is already over 1 at 0.3 eV, the lowest energy that is looked at, so no onset is given.", "At 633 nm, by axis, ε is 18 + 22i at 16° from a, 18 + 28i along b and 21 + 9.8i at 30° from c. Depending on the polarisation, the reflectance runs from 44 to 54%, a contrast of 11 points by the unrounded values.", "The absorption of a small sphere of it in water has no strong, clear peak between 0.5 and 5 eV, but rises to 45 μm² per μm³ by 5 eV. The sphere's plasmon needs ε₁ near −3.5 and a small ε₂.", "From 4.17 eV to 5.53 eV, ε₁ is negative for one polarisation and positive for another, and that is the widest of several such stretches. But to count as hyperbolic it has to be larger in size than ε₂ in both, and no such range is 0.05 eV wide. Within that stretch it comes nearest at 4.44 eV, where ε is −1.3 + 15i along b and 1.0 + 16i at 25° from c."]}, "run_times": {"this_property": ["r²SCAN single point with independent-particle optics (12 atoms, 240 k-points, 120-point k-mesh for the optics, 116 bands, k·p interpolation between the k-points): 45 s on 16 vCPUs (Intel Xeon)."]}}